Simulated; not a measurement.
{"formula": "K2FeCl4", "space_group": "P2_1", "property": "refractive index and optical absorption", "method": {"name": "r²SCAN+U+rVV10 by independent particles, moved to HSE06's gap, without excitons, local fields, phonons or spin–orbit coupling", "program": "dft", "known_error": "We have no test on magnets, and in our tests on 54 other crystals with direct gaps over 1.2 eV, it missed the refractive index measured below the gap by 3% on average."}, "notes": ["In a magnet one shift for all transitions is crude, and those within an ion's own shell, which colour many such crystals, are missing.", "The onsets share the error of HSE06's gap. In our tests on 44 magnetic insulators of 3d metals, HSE06 missed the measured gap, mostly an edge of absorption, by 0.7 eV on average, and was usually too wide.", "Coordinates of k are in the reciprocal axes of the conventional cell.", "The remaining notes are on the crystal's structure and ground state.", "In our tests on five chlorides and bromides, the gap in r²SCAN with a U was up to 1.5 eV too narrow.", "r²SCAN+U+rVV10 can choose the wrong magnetic order, or give one to a crystal that really has none.", "With a U, an order of the d orbitals can distort a crystal far more than it really does."], "caution": "The crystal's structure or ground state is in some doubt; see the notes after the results.", "values": {"refractive_index_at_long_wavelengths": 1.63, "electronic_permittivity": 2.65, "refractive_index_at_589_nm": 1.65, "refractive_index_at_589_nm_by_polarisation": {"along b": 1.64, "along c": 1.66, "perpendicular to the bc plane": 1.66}, "birefringence_at_long_wavelengths": 0.016, "birefringence_at_589_nm": 0.018, "abbe_number": 39, "onset_of_direct_absorption_at_1_per_μm_eV": 4.02, "onset_above_band_gap_eV": 0.32, "onset_of_direct_absorption_at_10_per_μm_eV": 5.63, "direct_absorption_at_589_nm_per_μm": 0, "efficiency_of_an_ideal_solar_cell_0.5_μm_thick_by_direct_absorption_percent": 0.1}, "structure": {"cell": {"a": 7.003, "b": 7.019, "c": 8.488, "beta": 108.73}, "sites": [["K", "2a", 0.2092, 0, 0.0542], ["K", "2a", 0.2651, 0.9931, 0.5657], ["Fe", "2a", 0.2387, 0.522, 0.8035], ["Cl", "2a", 0.0079, 0.261, 0.2613], ["Cl", "2a", 0.0258, 0.2604, 0.7441], ["Cl", "2a", 0.4186, 0.5734, 0.0791], ["Cl", "2a", 0.4227, 0.5394, 0.6231]], "relaxed_in": "r²SCAN+U+rVV10 (U = 2.5 eV on Fe)", "starting_structure": "a calculated one from the Alexandria database"}, "ground_state": {"method": "r²SCAN+U+rVV10", "program": "dft", "energy_above_hull_meV_per_atom": 41, "magnetic_order": "antiferromagnetic", "kind_of_order_is_decided_in_this_method": false}, "notes_on_the_results": {"notes": ["Every transition is moved up by 0.72 eV, which makes the least direct gap 3.71 eV, as in HSE06. That is also its band gap, to within 0.02 eV.", "The transition across r²SCAN+U+rVV10's least direct gap, at the zone-boundary point k = (0.5, 0.5, −0.5), is forbidden or nearly so: its Kane energy 2|p|²/m is under 0.01 eV. No transition at that point up to 3.0 eV higher has a mean Kane energy of 1 eV.", "Direct absorption that is under 1 per μm, but can still matter in a thick piece, begins at the least direct gap of 3.71 eV.", "The polarisations' onsets lie close together: their spread, from where one reaches 1 per μm to where all do, is 0.04 eV.", "Up to 11 eV, the mean ε₂, smoothed by 0.1 eV, has peaks of 0.19 at 4.1 eV, 1.1 at 6.1 eV, 1.3 at 7.3 eV and 1.7 at 8.2 eV.", "The remaining notes are on the crystal's structure and ground state.", "The crystal's relaxation began in space group P2_1/m with 14 atoms in the primitive cell, and didn't keep that symmetry.", "Another structure of this formula, one built by analogy with a form of K₂CoCl₄, in space group P2_1/c, lies 9 meV per atom below the crystal.", "The magnetic order is undecided, since the lowest states are too close to rank with confidence."]}, "run_times": {"this_property": ["HSE06 single point with band energies (14 atoms, 3×3×3 k-mesh, bands at 7 k-points, spin-polarised): 45 s on 16 vCPUs (AMD EPYC).", "r²SCAN+U+rVV10 single point with independent-particle optics (14 atoms, 96 k-points, 143 bands, k·p interpolation between the k-points, spin-polarised): 62 s on 16 vCPUs (AMD EPYC).", "r²SCAN+U+rVV10 single point with independent-particle optics (14 atoms, 96 k-points, 1 k-point for the optics, 41 empty bands, spin-polarised): 82 s on 16 vCPUs (AMD EPYC).", "Together these used 50 vCPU-minutes."]}}